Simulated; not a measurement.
{"formula": "BaZnGaF7", "space_group": "P2_1/c", "property": "point defect", "of": {"defect": "Si on Ga's site"}, "method": {"name": "DD-RSH-CAM supercell at one k-point, with the atoms held where r²SCAN left them after a search in PBEsol, and corrected for its size", "program": "VASP 6.6.1, with our DFT code for the band gap and the permittivities, and pydefect 0.10.1 for the correction", "known_error": "Seventeen donors' levels were 0.19 eV from measured ones on average, but the six deeper than 0.1 eV were 0.4 off and the worst 1.7."}, "notes": ["Charges from +1 to −1 were calculated, in a supercell of 80 atoms whose images lie 10.1 Å apart. There, at one mean-value k-point, away from Γ, VASP relaxed eleven defect structures with PBEsol, and then, with r²SCAN, the best at each charge that the defect held. A relaxation stops, often at its first step in the second functional, once it is predicted to gain under 4 meV more in the first or 8 meV in the second, and that gain is counted. One that runs out of steps may have up to 50 meV left. The size correction (after Kumagai and Oba) uses a static permittivity of 8.1 to 10.3 by axis.", "Only the nearest neighbours are listed, so longer bonds may be left out.", "In our tests on seven alkali halides, DD-RSH-CAM's gap was within 0.45 eV of the measured one in five, and 0.8 and 1.3 eV too wide in the two fluorides. So this gap may be too wide, and levels may lie nearer one edge or both than is given.", "The remaining notes are on the crystal's structure and ground state.", "The gap of a halide in r²SCAN is typically 25 to 35% too narrow, by our tests."], "caution": "Some of these results are doubtful; see the notes after them.", "values": {"host_band_gap_eV": 11.59, "stable_charges": null, "transition_levels": [{"charges": "+1/-1", "above_valence_band_eV": null, "below_conduction_band_eV": null}]}, "structure": {"cell": {"a": 5.381, "b": 10.792, "c": 9.053, "beta": 94.91}, "sites": [["Ba", "4e", 0.2221, 0.1682, 0.0406], ["Zn", "4e", 0.1825, 0.5631, 0.1145], ["Ga", "4e", 0.31, 0.6204, 0.7388], ["F", "4e", 0.0152, 0.5209, 0.7254], ["F", "4e", 0.1106, 0.7329, 0.2096], ["F", "4e", 0.1509, 0.095, 0.5018], ["F", "4e", 0.2886, 0.5919, 0.5304], ["F", "4e", 0.3327, 0.6511, 0.9431], ["F", "4e", 0.4007, 0.2112, 0.7798], ["F", "4e", 0.4997, 0.5294, 0.2376]], "relaxed_in": "r²SCAN", "starting_structure": "a measured one from the Crystallography Open Database"}, "ground_state": {"method": "r²SCAN", "program": "our DFT code", "energy_above_hull_meV_per_atom": 0, "magnetic_order": "none"}, "notes_on_the_results": {"notes": ["VASP then ran DD-RSH-CAM on three of the defect's structures and on the perfect cell, with the atoms held. Those are the states that were stable in r²SCAN or might become so, and the hybrid hasn't tested any other charge. The valence-band top is the perfect cell's highest level, moved by r²SCAN's step from its k-point to the true top, and the gap of 11.6 eV is DD-RSH-CAM's by our DFT code. DD-RSH-CAM's share of exact exchange falls from 100% at short range to 42% at long range, which is the inverse of the crystal's electronic permittivity, and is half way between at 0.3 Å.", "The study in r²SCAN has these doubts. An electron traps itself beside it by 0.89 eV, and in the perfect crystal by 0.76 eV, so the defect hardly binds it, and the energy and levels at a charge of 0 aren't counted. The hybrid ran only on its structures, so a level beside a charge of 0 isn't settled here either.", "As the Fermi level rises through the gap, the defect's charge seems to go from +1 to −1. (+1/−1) isn't settled, and came out 10.45 eV above the valence-band top and 1.14 eV below the conduction-band bottom. It takes more than one electron at once (negative U), and there the charge 0 lies 0.22 eV higher.", "Counting from the valence-band top, the study from r²SCAN's energies, in HSE06's gap of 7.4 eV, has (+1/0) at 6.52 eV. That puts (+1/0) 0.89 eV below HSE06's conduction-band bottom. That study's energy at a charge of 0 isn't plain r²SCAN's, whose self-interaction tends to spread a carrier. The trapped electron's energy is taken from its orbital, as calculated in the same structure without that carrier. Not all of that study's levels are settled.", "At a charge of +1, it has 6 F at 1.68 to 1.72 Å, where Ga had 6 F at 1.86 to 1.92 Å. At a charge of −1, it has 3 F at 1.74 to 1.91 Å, where Ga had 6 F at 1.86 to 1.92 Å (of which 3 F are now 2.26 to 2.53 Å away), and 2 F atoms have moved 0.7 Å away from the defect's site.", "At a charge of −1, DD-RSH-CAM leaves a force of 1.3 eV/Å, net of any in the perfect cell, on an atom, so that state might gain up to some tenths of an eV by relaxing. With self-interaction taken out, the study in r²SCAN traps an electron 0.89 eV from the conduction-band bottom, at a charge of 0. Methods can differ by half an eV or more on such a carrier, even on one structure.", "No starting structure put a second electron into the first one's distortion, so a state with two may lie lower than any here, which would deepen its level or add one."]}, "run_times": {"this_property": ["Our DFT code, r²SCAN DFPT permittivity and Born charges with their ground state (40 atoms, 24 k-points, further k-points of its own for the field's response): 61 s on 16 vCPUs (AMD EPYC).", "Our DFT code, RPA@r²SCAN dielectric matrix at one q-point with its ground state (40 atoms, 2 k-points, 2,185 empty bands, 100 eV screening cutoff): 2.8 min on 16 vCPUs (Intel Xeon).", "Our DFT code, DD-RSH-CAM single point (40 atoms, 12 k-points): 4.3 min on 16 vCPUs (Intel Xeon).", "Our DFT code, DD-RSH-CAM's screened stand-in single point with band energies (40 atoms, 12 k-points, bands at 1 k-point): 6.5 min on 16 vCPUs (Intel Xeon).", "Our DFT code, r²SCAN single point (40 atoms, 24 k-points): 7 s on 16 vCPUs (AMD EPYC 9R45).", "Our DFT code, HSE06 single point with band energies (40 atoms, 12 k-points, bands at 1 k-point): 6.2 min on 16 vCPUs (Intel Xeon).", "Our DFT code, r²SCAN single point with band energies (40 atoms, 40 k-points, bands at 4 k-points): 14 s on 16 vCPUs (AMD EPYC).", "Our DFT code, r²SCAN DFPT Γ-point phonons, permittivity and Born charges with their ground state (40 atoms, 24 k-points, further k-points of its own for the field's response): 2.0 min on 16 vCPUs (AMD EPYC).", "pydefect, finite-size charge corrections, 20 runs: 2 to 3 s each on 4 vCPUs, summing to 50 s.", "Its runs, timed or not, include those on the perfect crystal, and the semilocal search for the defect's structures."]}}